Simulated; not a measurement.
{"formula": "BiMn2SnO6", "space_group": "P1", "property": "effective masses", "method": {"name": "r²SCAN+U without spin–orbit coupling or phonons, as the bare bands' conductivity masses, averaged over each edge's carriers at 300 K", "program": "The DFT code and BoltzTraP2 26.3.1"}, "notes": ["A carrier's mass is the harmonic mean over directions.", "The distance to the next band is the least at one k-point, among the states within 0.1 eV of the edge.", "Spin–orbit coupling on its heavy atoms can change the masses markedly.", "The moments are held in their order, which a real crystal may have lost at 300 K. Another order, even of nearly the same energy, can halve or double a heavy mass.", "These masses can depend strongly on the U, and with the same U two codes differed by a quarter in one of our tests. Real carriers in such a crystal may hop as small polarons, which are left out.", "The remaining notes are on the crystal's structure and ground state.", "In our tests on oxides, the gap in r²SCAN with a U missed measured ones by 0.5 eV on average, and was about as often too wide as too narrow.", "r²SCAN+U can choose the wrong magnetic order, or give one to a crystal that really has none."], "caution": "Some of these results are doubtful; see the notes after them.", "structure": {"cell": {"a": 5.32, "b": 5.429, "c": 5.789, "alpha": 62.41, "beta": 64.75, "gamma": 62.03}, "sites": [["Bi", "1a", 0, 0, 0], ["Mn", "1a", 0.2244, 0.1945, 0.365], ["Mn", "1a", 0.7335, 0.7233, 0.8119], ["Sn", "1a", 0.5241, 0.5103, 0.4439], ["O", "1a", 0.1409, 0.8136, 0.6074], ["O", "1a", 0.3429, 0.5351, 0.1721], ["O", "1a", 0.4327, 0.1198, 0.6206], ["O", "1a", 0.5811, 0.9032, 0.148], ["O", "1a", 0.7955, 0.4144, 0.6586], ["O", "1a", 0.9309, 0.3362, 0.1726]], "relaxed_in": "r²SCAN+U (U = 1.7 eV on Mn)", "starting_structure": "a calculated one from the Alexandria database"}, "values": {"electron_mass_mₑ": 5.0, "electron_masses_by_direction_mₑ": {"at 3° from a": 2.6, "at 2° from [01−1]": 5.6, "at 7° from [1−1−1]": 35}, "electron_density_of_states_mass_mₑ": 6.5, "effective_density_of_conduction_states_at_300_K_per_cm3": 4.2e+20, "distance_to_the_next_conduction_band_of_its_spin_eV": 1.27, "hole_mass_mₑ": 7.9, "hole_masses_by_direction_mₑ": {"at 17° from [1−10]": 5.7, "at 9° from [11−1]": 8.0, "at 12° from c": 13}, "hole_density_of_states_mass_mₑ": 12, "effective_density_of_valence_states_at_300_K_per_cm3": 9.8e+20, "distance_to_the_next_valence_band_of_its_spin_eV": 0.08}, "ground_state": {"method": "r²SCAN+U", "program": "dft", "energy_above_hull_meV_per_atom": 84, "magnetic_order": "antiferromagnetic"}, "notes_on_the_results": {"notes": ["The gap of these bands, 1.44 eV, is well under HSE06's, 2.64, but HSE06 can overstate the gaps of such compounds, so either may be the nearer.", "The magnetic cell is twice as large as the crystal's primitive cell. That folds the bands, so the next band can be the same one, brought from another wavevector."], "on_the_method": {"known_error": "We have no test on magnets or on bands as narrow as its electrons' and holes', whose masses depend strongly on the functional and the U, and whose real carriers often hop as small polarons."}}, "run_times": {"this_property": ["r²SCAN+U single point with band energies, 6 runs (20 atoms, 196 k-points, spin-polarised): from 52 s (bands at 2 k-points) to 2.0 min (bands at 320 k-points) on 16 vCPUs, summing to 9.8 min.", "BoltzTraP2, band interpolation and Boltzmann transport (20 atoms, 8 bands, 553 irreducible k-points): 10 s on 4 vCPUs (AMD EPYC).", "Together these used 2.6 vCPU-hours."]}}